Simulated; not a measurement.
{"material": "amorphous Ge₂₈S₅₆Se₁₆", "family": "infrared chalcogenide glasses", "design": {"base": "S", "second": "Ge", "second_percent": 28, "third": "Se", "third_percent": 16, "fourth": null, "fourth_percent": 0}, "nominal_atomic_percent": {"Ge": 28.0, "S": 56.0, "Se": 16.0}, "method": "One cell of this glass, which learned potentials quenched from the melt and DFT then relaxed. One cell's values scatter about the glass's. The melts were cooled under a load, which was chosen to bring six trial glasses near their measured densities. So fast a quench leaves more disorder than a real glass has, and the composition may really crystallise or unmix. VASP then calculated the cells in r²SCAN+rVV10 at one k-point, without spin. A learned potential proposes how the ions follow a strain or a field, and directions in which it slides are pinned. That can leave one cell's modulus a fifth too high. The moduli are Voigt's averages, an upper bound. Neighbours are counted within 0.4 Å of the sum of their covalent radii but not across four-membered rings, and their means are over the atoms. The mean bond length averages each kind of bond's median. The formation energy is from the elements' crystals and molecules, with no correction. The electrons' responses are plain r²SCAN's. The spectrum is of independent electrons on a finer mesh, with the empty bands raised by HSE06's shift. Tauc's line is fitted where α is 100,000 to 400,000 per cm. The index is at 1550 nm, from that spectrum alone. The index leaves out the defects' absorption, below the Tauc gap or under 0.25 eV in r²SCAN. A nearly gapless cell's index can be a fifth from the others'.", "check_against_measurements": {"summary": "Against measurements on chalcogenide films and glasses, this method's mean error, and its root-mean-square error in a change, were: density 3% low and 4% (32 cases, and 1 with no value); Young's modulus 14% low and 20% (32 cases); index 7% high and 11% (18 cases); dielectric constant κ 4% high and 24% (8 cases, and 2 with no value); Tauc gap 22% low and 29% (27 cases). Over amorphous materials of all sorts, they were 1% high and 2% for 50 bond lengths, and 1% high and 13% for 53 coordination numbers. Between like materials the Tauc gap did no better than predicting no change. There were too few cases to judge dielectric constant κ. No formation energy or thermal conductivity was compared.", "properties": {"density": {"bar": "met", "least_change_taken_as_resolved": "10%"}, "Young's modulus": {"bar": "missed, with an error in a change of 20%, against a bar of 13% and 44% for predicting no change", "least_change_taken_as_resolved": "22%"}, "refractive index": {"bar": "missed, with an error in a change of 11%, against a bar of 3.5% and 22% for predicting no change", "least_change_taken_as_resolved": "13%"}, "mean bond length": {"bar": "missed, with an error in a change of 2.7% among films, against a bar of 2% and 22% for predicting no change", "least_change_taken_as_resolved": "4%"}, "mean coordination number": {"bar": "missed, with an error in a change of 13% (15% among films), against a bar of 10% and 69% for predicting no change", "least_change_taken_as_resolved": "17%"}}, "failed": {"Tauc gap, between like materials": "an error in a change of 29%, against a bar of 9% and 24% for predicting no change"}}, "atoms_in_the_cell": {"Ge": 28, "S": 56, "Se": 16}, "density_g_per_cm3": 2.925, "youngs_modulus_gpa": 15.226, "mean_coordination": 2.56, "mean_bond_length_angstrom": 2.253, "formation_energy_ev_per_atom": -0.216, "bulk_modulus_gpa": 11.542, "shear_modulus_gpa": 5.947, "failures": [], "structure_from_the_learned_potential": {"cubic_cell_side_angstrom": 14.255, "positions_angstrom": {"Ge": [[12.217, 4.162, 8.277], [4.704, 0.807, 1.844], [2.844, 6.896, 3.354], [2.767, 8.23, 5.879], [2.478, 8.662, 9.153], [9.572, 5.167, 9.277], [0.853, 12.571, 2.57], [8.575, 12.049, 4.475], [10.21, 10.506, 11.791], [12.953, 11.626, 9.87], [8.153, 9.14, 3.131], [7.407, 2.255, 0.058], [14.228, 6.196, 1.759], [2.072, 4.884, 13.72], [0.608, 3.184, 7.15], [10.142, 1.319, 0.447], [3.699, 1.401, 7.429], [11.15, 9.636, 4.744], [14.088, 9.712, 7.098], [5.588, 13.979, 4.977], [2.515, 1.29, 14.164], [4.619, 6.89, 11.742], [6.947, 4.394, 11.431], [1.96, 11.806, 10.752], [5.836, 13.187, 8.24], [11.348, 13.749, 12.02], [8.119, 13.048, 10.544], [8.216, 7.584, 11.526]], "S": [[5.045, 13.167, 2.977], [13.96, 5.213, 7.394], [12.945, 13.749, 10.495], [13.593, 11.799, 7.742], [1.673, 6.417, 5.205], [1.549, 10.075, 5.738], [14.015, 13.904, 1.132], [12.98, 6.139, 14.173], [0.934, 13.982, 13.722], [4.492, 0.241, 13.969], [4.932, 12.366, 6.387], [2.633, 7.792, 11.189], [12.945, 5.857, 3.562], [12.36, 8.548, 6.28], [4.095, 5.047, 2.927], [0.715, 2.659, 4.923], [1.955, 10.468, 14.164], [0.339, 8.233, 8.684], [9.324, 3.387, 0.173], [11.952, 1.115, 13.411], [5.23, 5.301, 10.315], [14.222, 0.776, 4.811], [7.995, 12.694, 8.347], [6.034, 2.77, 12.635], [10.005, 8.451, 12.618], [11.3, 11.84, 13.206], [6.2, 13.808, 11.317], [8.167, 3.519, 9.81], [5.623, 1.144, 8.483], [1.909, 14.012, 10.122], [11.029, 10.535, 9.72], [8.973, 12.33, 2.299], [0.108, 10.669, 11.283], [13.507, 11.685, 3.84], [3.93, 7.791, 7.727], [11.566, 4.938, 10.275], [2.523, 11.305, 1.685], [5.749, 5.448, 4.076], [9.723, 7.984, 4.237], [4.134, 8.533, 4.151], [8.287, 0.193, 14.187], [1.416, 7.869, 1.92], [8.101, 5.748, 12.756], [4.379, 1.585, 5.267], [8.998, 10.422, 1.497], [8.649, 7.206, 9.359], [2.888, 10.833, 8.945], [2.219, 2.919, 12.646], [7.244, 5.869, 2.731], [2.66, 1.696, 2.089], [1.293, 4.409, 1.518], [10.827, 1.142, 2.575], [6.917, 7.723, 1.921], [10.318, 11.462, 5.755], [8.132, 11.186, 11.751], [7.022, 10.44, 4.539]], "Se": [[12.396, 2.636, 2.241], [1.683, 13.616, 4.575], [5.096, 12.191, 10.291], [10.222, 4.608, 7.078], [13.146, 1.974, 8.252], [3.343, 11.369, 12.638], [6.13, 8.735, 11.737], [7.952, 14.25, 5.132], [4.18, 6.042, 13.92], [11.303, 4.758, 2.597], [2.011, 13.945, 7.896], [0.399, 6.358, 12.736], [6.361, 2.455, 2.179], [2.783, 3.471, 8.079], [9.612, 0.537, 10.834], [12.263, 10.203, 2.726]]}}, "structure_relaxed_by_dft": {"cubic_cell_side_angstrom": 14.246, "positions_angstrom": {"Ge": [[12.291, 4.199, 8.323], [4.672, 0.751, 1.839], [2.831, 6.845, 3.316], [2.712, 8.162, 5.87], [2.422, 8.644, 9.162], [9.622, 5.205, 9.342], [0.82, 12.572, 2.55], [8.593, 12.031, 4.474], [10.21, 10.54, 11.86], [12.966, 11.659, 9.878], [8.155, 9.194, 3.026], [7.377, 2.232, 0.073], [14.165, 6.167, 1.828], [2.034, 4.904, 13.778], [0.662, 3.184, 7.123], [10.138, 1.315, 0.444], [3.754, 1.354, 7.389], [11.134, 9.625, 4.692], [14.034, 9.711, 7.085], [5.592, 13.904, 4.94], [2.495, 1.274, 14.138], [4.598, 6.914, 11.757], [6.956, 4.426, 11.462], [2.004, 11.802, 10.727], [5.841, 13.111, 8.209], [11.363, 13.781, 12.018], [8.111, 13.0, 10.527], [8.218, 7.619, 11.592]], "S": [[5.033, 13.086, 2.943], [14.072, 5.232, 7.474], [13.0, 13.779, 10.533], [13.55, 11.814, 7.726], [1.67, 6.321, 5.17], [1.516, 10.024, 5.717], [13.986, 13.887, 1.086], [12.922, 6.014, 14.226], [0.947, 13.914, 13.693], [4.5, 0.239, 13.934], [4.909, 12.303, 6.353], [2.592, 7.779, 11.21], [12.917, 5.793, 3.659], [12.333, 8.52, 6.238], [4.125, 5.016, 2.879], [0.771, 2.688, 4.9], [1.965, 10.404, 14.151], [0.261, 8.264, 8.714], [9.282, 3.384, 0.267], [11.938, 1.212, 13.356], [5.26, 5.349, 10.318], [14.199, 0.832, 4.786], [7.994, 12.544, 8.338], [5.993, 2.82, 12.663], [9.995, 8.487, 12.71], [11.302, 11.905, 13.258], [6.188, 13.803, 11.282], [8.188, 3.56, 9.835], [5.689, 1.087, 8.435], [1.885, 14.014, 10.059], [11.014, 10.591, 9.776], [9.101, 12.371, 2.329], [0.136, 10.687, 11.284], [13.463, 11.699, 3.834], [3.848, 7.716, 7.738], [11.607, 4.904, 10.349], [2.489, 11.284, 1.668], [5.836, 5.495, 3.888], [9.719, 7.986, 4.085], [4.108, 8.485, 4.155], [8.284, 0.185, 14.12], [1.358, 7.866, 1.952], [8.111, 5.767, 12.809], [4.422, 1.549, 5.22], [8.903, 10.53, 1.397], [8.699, 7.25, 9.431], [2.885, 10.803, 8.908], [2.116, 2.938, 12.676], [7.246, 5.933, 2.466], [2.624, 1.642, 2.08], [1.323, 4.407, 1.605], [10.895, 1.111, 2.555], [6.906, 7.824, 1.762], [10.318, 11.417, 5.769], [8.12, 11.205, 11.831], [7.029, 10.435, 4.502]], "Se": [[12.356, 2.701, 2.213], [1.612, 13.594, 4.589], [5.072, 12.173, 10.274], [10.293, 4.714, 7.13], [13.159, 1.984, 8.18], [3.341, 11.351, 12.658], [6.118, 8.754, 11.795], [7.943, 14.205, 5.175], [4.144, 6.071, 13.937], [11.231, 4.796, 2.662], [2.05, 13.916, 7.855], [0.367, 6.391, 12.836], [6.336, 2.387, 2.205], [2.842, 3.413, 8.072], [9.628, 0.49, 10.749], [12.25, 10.202, 2.691]]}}, "run_times": ["melt and quench on a learned NEP in LAMMPS, and an anneal on PET-MAD-S 1.6, 6 runs (100 atoms): 1,135 to 1,205 s each on 4 vCPUs (AMD EPYC).", "r²SCAN+rVV10 relaxation in VASP, 6 runs (100 atoms): 273 to 602 s each on 16 vCPUs (AMD EPYC, Intel Xeon).", "r²SCAN response to a field in VASP, 4 runs (100 atoms): 980 to 2,597 s each on 16 vCPUs (AMD EPYC, Intel Xeon).", "r²SCAN+rVV10 force constants in VASP, 4 runs (100 atoms): 581 to 702 s each on 16 vCPUs (AMD EPYC, Intel Xeon).", "r²SCAN+rVV10 elastic constants in VASP, 6 runs (100 atoms): 703 to 1,280 s each on 16 vCPUs (AMD EPYC, Intel Xeon).", "HSE06 levels in VASP, 4 runs (100 atoms): 178 to 279 s each on 16 vCPUs (AMD EPYC, Intel Xeon).", "r²SCAN optical spectrum in VASP, 4 runs (100 atoms): 376 to 945 s each on 16 vCPUs (AMD EPYC, Intel Xeon)."]}